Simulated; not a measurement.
{"formula": "Na4HgP2", "space_group": "R-3m", "property": "lattice thermal conductivity", "of": {"temperature_K": 600}, "method": {"name": "the phonons' Boltzmann equation with three-phonon, four-phonon and isotope scattering, and wave-like tunnelling between branches, on forces from r²SCAN+rVV10", "program": "The DFT code, phono3py 4.13 and FourPhonon 1.3, with our own scripts for the force constants", "known_error": "In our tests near 300 K, some in PBEsol, crystals that were too anharmonic for this method or had imaginary modes came out at 0.3 to 4 times the measured value."}, "notes": ["An element's sites are numbered in the order in which the structure lists them.", "Wavevectors q are in the reciprocal axes of the conventional cell.", "The values leave out spin–orbit coupling.", "The remaining notes are on the crystal's structure and ground state.", "Without spin–orbit coupling, a narrow gap in r²SCAN+rVV10 of a compound of Sb, Te, Hg or Tl can be too wide as well as too narrow."], "caution": "Some of these results are doubtful; see the notes after them.", "values": {"conductivity_W_per_m_K": null}, "structure": {"cell": {"a": 4.949, "c": 25.442}, "sites": [["Na", "6c", 0, 0, 0.2066], ["Na", "6c", 0, 0, 0.4019], ["Hg", "3a", 0, 0, 0], ["P", "6c", 0, 0, 0.0937]], "relaxed_in": "r²SCAN+rVV10", "starting_structure": "a measured one from the Crystallography Open Database"}, "ground_state": {"method": "r²SCAN+rVV10", "program": "dft", "energy_above_hull_meV_per_atom": 0, "magnetic_order": "none"}, "notes_on_the_results": {"notes": ["The conductivity isn't settled, since in displacements as large as thermal motion's at 600 K the cubic forces are 35.5% of the harmonic ones, and we trust force constants of the lattice at rest only up to 30%. The fitted force constants give no imaginary phonon.", "Its phonons' widths are on average 8.6% of their frequencies, where we trust this perturbation theory only up to 8%. The solution itself came to 1.21 W/(m K), as a mean over directions. That and the figures below may be far off, and count as no values. In our tests, crystals that were too anharmonic mostly came out at 0.4 to 0.9 times their measured conductivities, but CuI at 4 times. The force constants were fitted to the forces in 114 randomly displaced supercells, with Born charges found by perturbation theory with r²SCAN.", "By direction, the solution came to 1.27 W/(m K) in the plane of a and b, and 1.09 along c.", "The heat capacity is 1.59 MJ/(m³ K). In displacements as large as classical thermal motion's, the cubic forces are 35% of the harmonic ones. The strongest bonds set that figure, which says little of a loosely held atom. Over all the modes, most of which carry little heat, the phonons' widths are on average 8.6% of their frequencies. Four-phonon collisions make 19% of the scattering of those that carry the heat.", "Half of the heat is carried by phonons below 37 cm⁻¹, and nine tenths below 154, in a spectrum that reaches 376 and whose widest gap runs from 256 to 334. Half is carried by free paths of over 8.2 nm, in modes that hold 1.4% of the heat capacity. Half is carried by phonons that are faster than 2.1 km/s, and half by those that live longer than 5.0 ps. These medians follow whichever modes still carry the heat, so more scattering can raise them.", "By frequency, in steps of 20 cm⁻¹ from zero, the shares of the heat are 17, 36, 13, 6, 5, 6, 3, 5, 3 and 3%, with 3% above 200. By branch, counted from the lowest at each wavevector, the first 6 carry 22, 19, 22, 5, 4 and 4%, and the other 15 together 23%.", "These are the 8 modes with the largest shares of the heat on this mesh of 1,521 wavevectors, each with its number of equivalent wavevectors, its frequency, speed and lifetime, and their joint share: branch 3 at q = (1/13, 0, 0), ×6, 22 cm⁻¹, 3.3 km/s, 20 ps, 3.9%; branch 2 at q = (1/13, 0, 0), ×6, 14 cm⁻¹, 2.2 km/s, 38 ps, 3.4%; branch 3 at q = (0, 1/13, 1/3), ×6, 27 cm⁻¹, 3.3 km/s, 15 ps, 2.4%; branch 2 at q = (0, 1/13, 1/3), ×6, 19 cm⁻¹, 2.7 km/s, 22 ps, 2.3%; branch 3 at q = (0, 0, 1/3), ×2, 20 cm⁻¹, 4.5 km/s, 26 ps, 2.3%; branch 1 at q = (1/13, 0, 0), ×6, 9 cm⁻¹, 1.6 km/s, 50 ps, 2.2%; branch 3 at q = (1/13, 0, 1/3), ×6, 25 cm⁻¹, 3.2 km/s, 15 ps, 2.2%; branch 1 at q = (1/13, 0, 1/3), ×6, 17 cm⁻¹, 2.2 km/s, 28 ps, 2.0%. The modes nearest Γ also stand for the longer waves that the mesh misses, so their shares, and those of the lowest frequencies, depend on the mesh. The four-phonon rates are sampled at random, so the lifetime and share of a mode that is scattered mostly that way can be far off.", "It would be 21% higher without four-phonon scattering, the same with one isotope of each element, and 1% lower by relaxation times, which treat every collision as resisting the flow. Tunnelling between modes gives 17% of it, or 0.20 W/(m K), which is left out of the shares of the heat above. Our own correction for the longest sound waves, which phono3py's mesh samples poorly, gives 9% of the conductivity. In grains of 100 nm, whose walls scatter every phonon, it is 1.02 W/(m K), or 84% as much. That includes 0.20 W/(m K) of tunnelling, which was calculated again with the walls' scattering added to the modes' widths. Of the heat in those grains, tunnelling aside, half is carried below 48 cm⁻¹ and nine tenths below 162, and the lowest three branches carry 57%. With tunnelling, the conductivity within such a grain is 1.09 W/(m K) along a, 1.09 along b and 0.88 along c. Tunnelling isn't calculated again for the mean values without four-phonon scattering and with one isotope of each element, but is held at 0.20 W/(m K).", "By the fitted force constants, the lowest optical mode at Γ is 54 cm⁻¹, moving the atoms mostly perpendicular to c, with 51% of its kinetic energy on Na (28% on Na2 and 23% on Na1) and 49% on P; and the lowest mode of the waves that double the cell, at q = (0, 0, 3/2), is 29 cm⁻¹, moving the atoms mostly perpendicular to c, with 56% of its kinetic energy on Na (31% on Na1 and 24% on Na2) and 44% on P. Under 40 cm⁻¹ the fit can be off by tens of cm⁻¹, and can hide a weak instability. A mode can be low because its atoms are heavy, so these shares needn't show which atom is held most loosely.", "At 600 K its phonons are strongly damped. Heat then also shifts their frequencies, which is left out, and can change the value by a third or more.", "A separate calculation of its harmonic spectrum, by frozen waves, found no imaginary mode at its own wavevectors."]}, "run_times": {"this_property": ["Drawing of randomly displaced supercells: 1 s on 4 vCPUs (Intel Xeon).", "r²SCAN+rVV10 single point, 62 runs: from 6 s to 13 s (both of those: 35 atoms, 8 k-points) on 16 vCPUs (AMD EPYC), summing to 8.6 min.", "r²SCAN+rVV10 single point, 56 runs: from 7 s (21 atoms, 2×2×2 k-mesh) to 18 s (28 atoms, 2×2×2 k-mesh) on 4 vCPUs (AMD EPYC), summing to 12 min.", "r²SCAN DFPT permittivity and Born charges with their ground state (7 atoms, 196 k-points, further k-points of its own for the field's response): 16 s on 16 vCPUs (AMD EPYC).", "phono3py and FourPhonon, phonon Boltzmann transport with three-phonon scattering and randomly sampled four-phonon processes, after a fit of force constants to given forces (7 atoms, 1,521 three-phonon q-points): 4.2 min on 16 vCPUs (AMD EPYC).", "Together these used 4.3 vCPU-hours."]}}